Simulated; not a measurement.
{"formula": "Li2WCl6", "space_group": "R-3", "property": "altermagnetism and spin splitting", "method": {"name": "r²SCAN+U+rVV10 (U = 3 eV on W)", "program": "dft", "known_error": "Its classing of a given order agreed with a second analysis for all 137 antiferromagnets in our tests, so it is as sure as the calculated order and structure."}, "notes": ["These values belong to the calculated collinear order, which may well not be the real one, and another order would have others.", "The values leave out spin–orbit coupling.", "The remaining notes are on the crystal's structure and ground state.", "The magnetic orders were compared without spin–orbit coupling, which is strong on W, and can change which is lowest.", "r²SCAN+U+rVV10 can choose the wrong magnetic order, or give one to a crystal that really has none."], "caution": "The crystal's structure or ground state is in some doubt; see the notes after the results.", "values": {"is_altermagnet": false, "largest_spin_moment_within_a_sphere_μB": 1.27}, "structure": {"cell": {"a": 6.23, "c": 17.281}, "sites": [["Li", "6c", 0, 0, 0.3325], ["W", "3a", 0, 0, 0], ["Cl", "18f", 0.0021, 0.318, 0.0792]], "relaxed_in": "r²SCAN+U+rVV10 (U = 3 eV on W)", "starting_structure": "a calculated one, made by putting other elements into a structure from the Materials Project or the Crystallography Open Database and relaxing it with the learned potential PET-OMat"}, "ground_state": {"method": "r²SCAN+U+rVV10", "program": "dft", "energy_above_hull_meV_per_atom": 0, "magnetic_order": "antiferromagnetic"}, "notes_on_the_results": {"notes": ["In the calculated order, spins are opposed in 2/3 of the W–W pairs at 6.23 Å and in 1/3 at 6.79 Å. The real crystal's pattern can be another.", "It isn't an altermagnet, since a translation takes one spin's atoms to the other's, which makes the two spins' bands the same at every k-point. None of the orders that were searched is one.", "The remaining notes are on the crystal's structure and ground state.", "The gap in r²SCAN+U+rVV10 may be too narrow, but a U on Mo or W can also open a gap in a crystal that is really a metal."]}}